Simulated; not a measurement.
{"formula": "Y2HfO5", "space_group": "P2_1/c", "property": "orbital make-up of the electronic states", "method": {"name": "r²SCAN, with Löwdin's projections of the states", "program": "our DFT code", "known_error": "In our tests on 61 crystals, our DFT code and VASP agreed within 0.05 eV on a centre and 1 point on a share nine times in ten, but another choice of orbitals often changes a share by 10 to 60% of itself, and typically moves a centre by 0.1 eV, or by 0.3 for an early metal's d and 0.7 for a metal's p."}, "notes": ["Our DFT code projects the states on free atoms' orbitals, made orthogonal by Löwdin's method, and our own script averages over energy, so counts and shares are approximate.", "A shell's centre is the mean energy of the middle 80% of its filled states, over all its element's atoms, and its marks are the means around their 10% and 90% points. Its count includes its share of the bonds, so a formally empty shell has one too.", "What a shell has below the lowest energy that is counted, as in the 2s bands of N, O and F, is left out, so its count can be short.", "Energies are from the valence-band top, and states are counted down to −12 eV. A shell may have gaps between its marks, so its centre is a mean and needn't be a level. Weight in a distant band can pull a mark far out, and the centre too.", "The shares of the highest filled and the lowest empty state are means over any states that are degenerate with them. Those within 0.3 eV can differ, since a flatter band nearby can outweigh that state.", "The rest of the states lies in shells that aren't named, such as most elements' outer s, or in no orbital, as between the atoms. Most metals' empty p shells aren't projected on, so their neighbours' counts and shares take in part of that weight.", "The d shell of Y is wide enough to take in part of the neighbours' states, so its weight in the filled states can be too high.", "These states are calculated without spin–orbit coupling, which would split Hf 5d.", "The remaining notes are on the crystal's structure and ground state.", "The gap in r²SCAN is typically 20 to 30% too narrow, by our tests."], "caution": "The crystal's structure or ground state is in some doubt; see the notes after the results.", "values": {"filled_shells": {"Y 4d": {"electrons_per_atom": 1.2, "centre_eV": -2.36, "lower_mark_eV": -3.7, "upper_mark_eV": -0.8}, "Hf 5d": {"electrons_per_atom": 1.8, "centre_eV": -3.07, "lower_mark_eV": -4.0, "upper_mark_eV": -1.4}, "O 2p": {"electrons_per_atom": 4.9, "centre_eV": -1.87, "lower_mark_eV": -3.6, "upper_mark_eV": -0.4}}, "shares_within_0.3_eV_of_the_valence_band_top_percent": {"O 2p": 94, "Y 4d": 2, "Hf 5d": 1, "the rest": 3}, "shares_within_0.3_eV_of_the_conduction_band_bottom_percent": {"Y 4d": 44, "Hf 5d": 35, "O 2p": 13, "the rest": 8}, "shares_of_the_highest_filled_state_percent": {"O 2p": 95, "Y 4d": 2, "the rest": 2}, "shares_of_the_lowest_empty_state_percent": {"Y 4d": 44, "Hf 5d": 37, "O 2p": 14, "the rest": 5}}, "structure": {"cell": {"a": 9.519, "b": 7.123, "c": 6.472, "beta": 105.47}, "sites": [["Y", "4e", 0.0273, 0.1262, 0.2415], ["Y", "4e", 0.355, 0.1293, 0.04], ["Hf", "4e", 0.316, 0.6108, 0.06], ["O", "4e", 0.1023, 0.6312, 0.9896], ["O", "4e", 0.1101, 0.1111, 0.9346], ["O", "4e", 0.2806, 0.1012, 0.3458], ["O", "4e", 0.3315, 0.6714, 0.3794], ["O", "4e", 0.4549, 0.1023, 0.743]], "relaxed_in": "r²SCAN", "starting_structure": "a calculated one from the Materials Project"}, "ground_state": {"method": "r²SCAN", "program": "our DFT code", "energy_above_hull_meV_per_atom": 97, "magnetic_order": "none"}, "notes_on_the_results": {"notes": ["The remaining notes are on the crystal's structure and ground state.", "Another structure of this formula, one from the Materials Project in space group Pnma, lies 65 meV per atom below the crystal."]}, "run_times": {"this_property": ["Our DFT code, r²SCAN single point with density of states (32 atoms, 48 k-points, 432-point k-mesh for the density of states): 2.4 min on 16 vCPUs (Intel Xeon)."]}}